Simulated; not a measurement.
{"formula": "Mn2Sb", "space_group": "P4/nmm", "property": "relaxed structure and ground state", "method": {"name": "r²SCAN+D3", "program": "dft", "in_general": "The crystal is relaxed with density functional theory in a plane-wave PAW code, using r²SCAN+D3, with spin. That is r²SCAN, a meta-GGA functional, with the D3(BJ) correction for dispersion forces. DFT starts from a learned potential's guess (PET-MAD or PET-OMat) where that lies near the starting structure, and from the starting structure too where the guess goes far. A few collinear magnetic orders are tried wherever a moment survives, and the relaxation keeps the starting symmetry unless such an order lowers it. All this is at 0 K, for perfectly ordered crystals, without zero-point energy, spin–orbit coupling or a Hubbard U. D3 adds an attraction between pairs of atoms, whose strength goes by their elements and their numbers of neighbours. It is used with Becke–Johnson damping and without its three-body term. D4 has one, but its pair terms differ too, since they depend on charges and have other fitted numbers. In the binding between layers, chains or molecules, that difference outweighed the triples in about half of 38 crystals that we compared. For some elements the pairs' strength can change abruptly with the number of neighbours, which put steps of up to 75 meV per atom in the energies of their measured crystals as we scaled the cells. Such steps turned up with Cr, Mn, Fe, Co, Ni, Ge, Mo, Tc, Ru, Pd, In, Sn, W, Re, Tl and Pb, though seldom with some of them.", "caveats": ["In our tests, without D3, r²SCAN made most magnetic metals' net moments too large, a few by over half. A weak moment can be several times too large, and even a large one may not be real."]}, "notes": ["In our tests, without D3, r²SCAN made most magnetic metals' net moments too large, a few by over half. A weak moment can be several times too large, and even a large one may not be real.", "The dispersion term of r²SCAN+D3 can change abruptly with an atom's number of neighbours. As we scaled measured crystals' cells, this put steps of up to 75 meV per atom in the energies of some with Mn. We didn't check this crystal or its elements' references for such a step. One could make its cell and energy wrong."], "caution": "Some of these results are doubtful; see the notes after them.", "structure": {"origin_choice": 2, "cell": {"a": 4.173, "c": 6.558}, "sites": [["Mn", "2a", 0.75, 0.25, 0], ["Mn", "2c", 0.25, 0.25, 0.3015], ["Sb", "2c", 0.25, 0.25, 0.7257]], "relaxed_in": "r²SCAN+D3", "starting_structure": "a measured one from the Crystallography Open Database", "before_relaxation": {"space_group": "P4/nmm", "origin_choice": 2, "cell": {"a": 4.078, "c": 6.557}, "sites": [["Mn", "2a", 0.75, 0.25, 0], ["Mn", "2c", 0.25, 0.25, 0.2897], ["Sb", "2c", 0.25, 0.25, 0.7207]]}}, "values": {"volume_Å3_per_atom": 19.04, "density_g_per_cm3": 6.74, "formation_energy_eV_per_atom": -0.214, "band_gap_eV": 0.0, "magnetic_order": "ferrimagnetic", "net_spin_moment_μB_per_formula_unit": 0.86, "largest_atomic_spin_moment_μB": 4.26}, "measured": ["Measured at an unlisted temperature: a = 4.078 Å and c = 6.557 Å (Zeitschrift für Kristallographie 171, 23, 1985; COD 9008320). The relaxed volume is 4.7% larger. In the measured cell, the relaxed fractional coordinates put every atom within 0.08 Å of its measured place."], "notes_on_the_results": {"notes": ["Relaxed Mn₂Sb: space group P4/nmm, 6 atoms in the primitive cell, 19.04 Å³ per atom, 6.74 g/cm³", "Neighbours: Mn1 has 4 Sb at 2.75 Å and 8 Mn (4 at 2.87 and 4 at 2.95 Å) [cuboctahedron]. Mn2 has 5 Sb (1 at 2.78 and 4 at 2.96 Å) and 4 Mn at 2.87 Å. Sb has 9 Mn (4 at 2.75, 1 at 2.78 and 4 at 2.96 Å).", "Formation energy: −0.214 eV per atom, from antiferromagnetic δ-Mn (space group Im-3m, not its usual form) and rhombohedral Sb (space group R-3m).", "D3's coefficients for Mn aren't steady in this crystal. As its lengths go from 85% to 102%, their change moves D3's energy by 66 meV per atom, by the program s-dftd3. In our tests of HSE06+D3, crystals in which it moved by over 8 meV per atom typically came out 2% larger in volume than in r²SCAN+rVV10, and others 3% smaller. So this cell and its energy may be false.", "Magnetism: ferrimagnetic, with a net moment of 0.86 μB per formula unit (μ₀M = 0.176 T). Spins are opposed in all of the Mn1–Mn2 pairs at 2.87 Å and in none of the Mn1–Mn1 pairs at 2.95 Å. The moments within atomic spheres, whose radii are about 0.4 of each atom's shortest bond and so grow with it, are Mn1 −3.57, Mn2 4.26, Sb 0.03 μB.", "This is the lowest state found from 14 collinear starts. On the structure to which parallel spins first relaxed, rougher runs with fewer k-points give the states these energies in meV per Mn, by the share of pairs that are opposed: this order (none of Mn1–Mn1 at 2.84 Å, all of Mn1–Mn2 at 2.86 Å and none of Mn2–Mn2 at 3.88 Å), −48; none of Mn1–Mn1 at 2.84 Å, all of Mn1–Mn2 at 2.86 Å and all of Mn2–Mn2 at 3.88 Å, −48; none of Mn1–Mn1 at 2.84 Å, half of Mn1–Mn2 at 2.86 Å and all of Mn2–Mn2 at 3.88 Å, −24; parallel, 0; all of Mn1–Mn1 at 2.84 Å, half of Mn1–Mn2 at 2.86 Å and all of Mn2–Mn2 at 3.88 Å, +40. With each relaxed and with the full k-points, this state lies 63 meV per Mn below parallel spins. The list leaves out further states, from −2.4 up.", "Parallel spins gain 49 meV per Mn in another structure, to which an opposed order led, and the comparison allows for that.", "Band gap (r²SCAN+D3): none, so it is a metal. The density of states at the Fermi level, averaged over about 0.1 eV, is 0.55 per eV per atom. Its spin polarisation is 50%, in favour of the majority spin."], "on_the_method": {"caveats": ["D3's coefficients for Mn aren't steady in this crystal. As its lengths go from 85% to 102%, their change moves D3's energy by 66 meV per atom, by the program s-dftd3. In our tests of HSE06+D3, crystals in which it moved by over 8 meV per atom typically came out 2% larger in volume than in r²SCAN+rVV10, and others 3% smaller. So this cell and its energy may be false.", "D3's coefficients change steeply with this crystal's size, which may have given it a false cell, energy, modulus or magnetic order."]}}, "run_times": {"this_calculation": ["r²SCAN+D3 single point, 13 runs (spin-polarised): from 5 s (6 atoms, 96 k-points) to 21 s (6 atoms, 810 k-points) on 4 vCPUs (AMD EPYC), summing to 2.4 min.", "r²SCAN+D3 single point, 11 runs (spin-polarised): from 5 s (12 atoms, 144 k-points, light settings) to 30 s (12 atoms, 400 k-points) on 16 vCPUs, summing to 2.1 min.", "r²SCAN+D3 relaxation, 14 runs (spin-polarised): from 8 s (12 atoms, 243 k-points, 6 steps) to 87 s (12 atoms, 400 k-points, 5 steps) on 16 vCPUs, summing to 9.3 min.", "r²SCAN+D3 single point with band energies (6 atoms, 720 k-points, bands at 504 k-points, spin-polarised): 15 s on 16 vCPUs (AMD EPYC).", "s-dftd3, D3 dispersion energies at several volumes (6 atoms): 1 s on 4 vCPUs (AMD EPYC).", "Together these used 3.3 vCPU-hours."]}}